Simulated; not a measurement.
{"formula": "KCoF3", "space_group": "Pm-3m", "property": "the elastic constants, and the bulk, shear and Young's moduli", "method": {"name": "small strains, starting from the crystal as relaxed in rVV10", "program": "VASP 6.6.1", "run_in": "rVV10", "as_run": ["VASP strained the relaxed crystal, in rVV10."], "in_general": "The cell is strained slightly along each independent direction, its atoms are relaxed, and the elastic constants are read from the stresses, in the ground state's own method and magnetic order. The moduli are Hill's means for a dense polycrystal at 0 K. They say how a perfect crystal gives at first, and nothing of when it yields or breaks. Our DFT code, VASP or ABINIT gives the forces and stresses, and our own scripts fit the constants to them. Outside our DFT code they also relax the atoms, and they correct VASP's stress for its cutoff."}, "notes": ["VASP strained the relaxed crystal, in rVV10."], "values": {"bulk_modulus_in_GPa": null, "shear_modulus_in_GPa": null, "Young's_modulus_in_GPa": null}, "structure": {"cell": {"a": 4.089}, "sites": [["K", "1a", 0, 0, 0], ["Co", "1b", 0.5, 0.5, 0.5], ["F", "3c", 0, 0.5, 0.5]], "relaxed_in": "rVV10", "starting_structure": "a measured one from the Crystallography Open Database"}, "notes_on_the_results": {"notes": ["Stiffness: no result. This state's structure is not its own minimum, so it has no elastic constants."]}}